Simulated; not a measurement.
{"formula": "W5N6", "space_group": "P6_3/mcm", "property": "phonon spectrum", "method": {"name": "harmonic phonons by finite displacements in r²SCAN", "program": "The DFT code for the forces and phonopy 4.13 for the interpolation, with our own scripts for the force constants and sums", "known_error": "In our tests on crystals that r²SCAN makes metals without moments, the entropy at 298 K was typically 2% from the measured one and at worst 13% too low (13 crystals), the highest optical frequency at Γ, without any longitudinal shift, typically 4% and at worst 14% (14), and the zone's boundary wasn't tested."}, "notes": ["The force constants are from frozen waves at 8 distinct wavevectors, on a superlattice that is at least 19 Å across.", "The k-mesh stands for a supercell 45 Å across, and not the 48 or more that we aim at in a metal, to keep within our limits on one calculation's memory and time.", "The electrons are smeared by 0.15 eV, which weakens any anomaly that comes from the Fermi surface.", "The sums over the modes are given whether or not the crystal survives to each temperature, and leave out anharmonicity, thermal expansion and the electrons' part.", "The k-points can move a metal's low modes far: in our tests a denser mesh raised one by half in one metal, and made a large imaginary one real in another.", "An instability that the Fermi surface causes between the calculated wavevectors could be missed, as could a weak one to a uniform strain.", "The Debye temperature is that of a Debye spectrum with the same mean frequency, and can lie far from the usual one, which rests on the sound waves.", "The dispersion's lines are in the reciprocal axes of the conventional cell, and run from Γ up to the wave that doubles the primitive cell. A point with * is interpolated, which is least sure for the lowest branches, and can make a real mode imaginary.", "The values leave out spin–orbit coupling."], "values": {"has_imaginary_modes": false, "highest_frequency_cm-1": 715, "optical_frequencies_at_gamma_cm-1": [101, 101, 118, 118, 149, 149, 164, 170, 170, 171, 171, 182, 205, 215, 217, 220, 223, 236, 259, 259, 259, 259, 262, 263, 263, 265, 265, 499, 499, 500, 500, 539, 539, 545, 545, 545, 545, 557, 557, 569, 569, 574, 575, 575, 588, 590, 598, 609, 615, 620, 620, 620, 627, 640, 654, 654, 656, 656, 661, 677, 677, 710, 713], "frequencies_at_zone_boundary_cm-1": {"A": [60, 60, 60, 60, 103, 103, 141, 141, 141, 141, 171, 171, 171, 171, 195, 195, 212, 212, 233, 233, 247, 247, 259, 259, 259, 259, 264, 264, 264, 264, 502, 502, 502, 502, 533, 533, 533, 533, 553, 553, 553, 553, 578, 578, 578, 578, 582, 582, 600, 600, 609, 609, 623, 623, 630, 630, 630, 630, 653, 653, 672, 672, 672, 672, 711, 711], "M": [116, 116, 125, 130, 140, 146, 155, 156, 160, 161, 178, 182, 194, 195, 198, 199, 202, 208, 210, 212, 214, 216, 238, 242, 243, 244, 245, 255, 285, 286, 522, 523, 525, 529, 532, 536, 546, 546, 547, 550, 552, 554, 565, 580, 580, 582, 588, 588, 598, 600, 604, 606, 616, 620, 624, 637, 646, 654, 656, 658, 672, 674, 681, 691, 695, 706], "L": [119, 119, 137, 137, 144, 144, 150, 150, 163, 163, 179, 179, 180, 180, 192, 192, 207, 207, 210, 210, 232, 232, 234, 234, 245, 245, 251, 251, 286, 286, 526, 526, 526, 526, 530, 530, 548, 548, 549, 549, 553, 553, 571, 571, 581, 581, 598, 598, 598, 598, 598, 598, 619, 619, 627, 627, 645, 645, 657, 657, 684, 684, 685, 685, 697, 697]}, "dispersion_cm-1": {"(ζ, 0, 0)": {"ζ = 0": [0, 0, 0, 101, 101, 118, 118, 149, 149, 164, 170, 170, 171, 171, 182, 205, 215, 217, 220, 223, 237, 259, 259, 259, 259, 262, 263, 263, 265, 265, 499, 499, 500, 500, 539, 539, 545, 545, 545, 545, 557, 557, 569, 569, 574, 575, 575, 588, 590, 598, 609, 615, 620, 620, 620, 627, 640, 654, 654, 656, 656, 661, 677, 677, 710, 713], "ζ = 1/4": [75, 77, 109, 116, 119, 131, 147, 156, 159, 163, 166, 170, 174, 176, 185, 202, 214, 215, 217, 222, 232, 233, 236, 236, 239, 259, 268, 271, 278, 279, 506, 509, 521, 530, 532, 541, 542, 544, 546, 550, 551, 562, 562, 570, 574, 574, 582, 589, 593, 604, 608, 610, 613, 614, 628, 641, 644, 646, 658, 660, 664, 665, 684, 692, 694, 704], "ζ = 1/2": [116, 116, 125, 130, 140, 146, 155, 156, 160, 161, 178, 182, 194, 195, 198, 199, 202, 208, 210, 212, 214, 216, 238, 242, 243, 244, 245, 255, 285, 286, 522, 523, 525, 529, 532, 536, 546, 546, 547, 550, 552, 554, 565, 580, 580, 582, 588, 588, 598, 600, 604, 606, 616, 620, 624, 637, 646, 654, 656, 658, 672, 674, 681, 691, 695, 706]}, "(ζ, ζ, 0)": {"ζ = 0": [0, 0, 0, 101, 101, 118, 118, 149, 149, 164, 170, 170, 171, 171, 182, 205, 215, 217, 220, 223, 237, 259, 259, 259, 259, 262, 263, 263, 265, 265, 499, 499, 500, 500, 539, 539, 545, 545, 545, 545, 557, 557, 569, 569, 574, 575, 575, 588, 590, 598, 609, 615, 620, 620, 620, 627, 640, 654, 654, 656, 656, 661, 677, 677, 710, 713], "ζ = 1/3*": [120, 127, 129, 139, 139, 146, 148, 148, 156, 156, 182, 189, 189, 189, 194, 197, 197, 205, 205, 209, 215, 215, 250, 250, 256, 256, 261, 262, 264, 264, 519, 525, 529, 529, 534, 534, 537, 537, 542, 542, 561, 565, 572, 580, 580, 583, 595, 603, 603, 604, 604, 605, 608, 616, 616, 641, 641, 661, 663, 668, 668, 670, 670, 693, 693, 715], "ζ = 1/2": [116, 116, 125, 130, 140, 146, 155, 156, 160, 161, 178, 182, 194, 195, 198, 199, 202, 208, 210, 212, 214, 216, 238, 242, 243, 244, 245, 255, 285, 286, 522, 523, 525, 529, 532, 536, 546, 546, 547, 550, 552, 554, 565, 580, 580, 582, 588, 588, 598, 600, 604, 606, 616, 620, 624, 637, 646, 654, 656, 658, 672, 674, 681, 691, 695, 706]}, "(0, 0, ζ)": {"ζ = 0": [0, 0, 0, 101, 101, 118, 118, 149, 149, 164, 170, 170, 171, 171, 182, 205, 215, 217, 220, 223, 237, 259, 259, 259, 259, 262, 263, 263, 265, 265, 499, 499, 500, 500, 539, 539, 545, 545, 545, 545, 557, 557, 569, 569, 574, 575, 575, 588, 590, 598, 609, 615, 620, 620, 620, 627, 640, 654, 654, 656, 656, 661, 677, 677, 710, 713], "ζ = 1/4*": [31, 31, 53, 85, 85, 129, 129, 144, 147, 147, 170, 170, 171, 171, 185, 207, 207, 215, 228, 232, 236, 258, 259, 259, 259, 259, 264, 264, 265, 265, 500, 500, 501, 501, 535, 535, 538, 538, 550, 550, 556, 556, 574, 574, 576, 577, 577, 586, 593, 602, 607, 614, 621, 622, 622, 625, 643, 643, 644, 659, 665, 665, 676, 676, 710, 712], "ζ = 1/2": [60, 60, 60, 60, 103, 103, 141, 141, 141, 141, 171, 171, 171, 171, 195, 195, 212, 212, 233, 233, 247, 247, 259, 259, 259, 259, 264, 264, 264, 264, 502, 502, 502, 502, 533, 533, 533, 533, 553, 553, 553, 553, 578, 578, 578, 578, 582, 582, 600, 600, 609, 609, 623, 623, 630, 630, 630, 630, 653, 653, 672, 672, 672, 672, 711, 711]}}, "density_of_states": {"bin_width_cm-1": 40, "percent_of_modes": [0, 1, 4, 9, 10, 12, 9, 1, 0, 0, 0, 0, 3, 15, 11, 10, 9, 6]}, "mean_frequency_cm-1": 414, "mean_frequency_by_element_cm-1": {"W": 205, "N": 588}, "debye_temperature_of_the_mean_frequency_K": 794, "widest_gap_cm-1": 212, "branch_groups": [{"branches": 30, "range_cm-1": [0, 286], "kinetic_energy_percent": {"W": 97}}, {"branches": 36, "range_cm-1": [498, 715], "kinetic_energy_percent": {"N": 97}}], "zero_point_energy_meV_per_atom": 77.0, "vibrational_free_energy_meV_per_atom": {"50 K": 77, "100 K": 76, "200 K": 69, "298 K": 55, "600 K": -20, "1000 K": -173}, "vibrational_entropy_J_per_K_mol_atoms": {"50 K": 0.6, "100 K": 3.4, "200 K": 10.1, "298 K": 16.3, "600 K": 30.6, "1000 K": 42.5}, "isochoric_heat_capacity_J_per_K_mol_atoms": {"50 K": 1.9, "100 K": 6.5, "200 K": 13.2, "298 K": 17.6, "600 K": 22.6, "1000 K": 24.0}, "isochoric_specific_heat_at_298_K_J_per_g_K": 0.193, "mean_on_site_force_constant_N_per_m": {"W": 533, "N": 292}, "rms_displacement_along_one_axis_at_298_K_Å": {"W": 0.039, "N": 0.054}, "rms_displacement_along_one_axis_at_0_K_Å": {"W": 0.023, "N": 0.047}, "rms_displacement_by_axis_at_298_K_Å": {"W": {"c": 0.037, "perpendicular to c": 0.04}, "N": {"c": 0.053, "perpendicular to c": 0.054}}}, "structure": {"cell": {"a": 4.876, "c": 11.231}, "sites": [["W", "2a", 0, 0, 0.25], ["W", "4c", "1/3", "2/3", 0.25], ["W", "4d", "1/3", "2/3", 0], ["N", "12k", 0.3331, 0, 0.1311]], "relaxed_in": "r²SCAN", "starting_structure": "a calculated one from the Open Quantum Materials Database"}, "ground_state": {"method": "r²SCAN", "program": "dft", "energy_above_hull_meV_per_atom": 10, "magnetic_order": "none"}, "notes_on_the_results": {"notes": ["The zone's boundary is listed only where a wave doubles the cell. The softest mode there has 92% of its kinetic energy on W, and moves the atoms mostly perpendicular to c."]}, "run_times": {"this_property": ["r²SCAN single point, 72 runs: from 8 s (22 atoms, 576 k-points) to 20 min (88 atoms, 144 k-points) on 16 vCPUs, summing to 7.5 h.", "phonopy, phonon spectrum and thermal properties from given force constants (22 atoms): 3 s on 4 vCPUs (AMD EPYC).", "phonopy, phonon density of states from given force constants (22 atoms): 2 s on 4 vCPUs (AMD EPYC).", "phonopy, phonon dispersion from given force constants (22 atoms): 2 s on 4 vCPUs (AMD EPYC).", "Together these used 120 vCPU-hours."]}}